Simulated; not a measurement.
{"subject": "A step of wet etching: the Si–H bond of Si(OSiH₃)₃–H, attacked in water by H₂O₂ with HCl, as an oxidant, with 3 further water molecules", "context": "The cluster is a free molecule that stands for one site of silicon's native oxide, with no lattice to hold it. The etchant is met in the SC-2 clean. Clusters and etchants are crossed systematically, so this needn't be a workable etch, and one step's rate isn't a film's etch rate.", "cluster_smiles": "[SiH3]O[Si:1](O[SiH3])(O[SiH3])[H:2]", "etchant_smiles": "[OH:3][OH:4].Cl", "numbered_atoms": "1 is the centre, 2 leaves it, and 3 or an atom like it attacks, and parts from 4. Protons on N, O, S and halogens are free to move, so the names are of the starting forms.", "total_charge": 0, "method": {"search": "A learned potential (OrbMol-v2), with a correction for the solvent that we fitted to DFT, searched at random for the complexes, intermediates and saddles, with protons passing directly or by way of the other molecules. It kept only paths on which the named etchant breaks the named bond, though a water may bind the centre too, and which leave the cluster's other bonds whole. So an attack by another of the molecules, on another bond or on a capping group may be faster. Most of that search ran on a quicker network that we taught to copy the potential, which then refined the lowest. All structures are closed shells, so no path by way of radicals, or of the solid's own electrons and holes, was searched.", "structures_and_vibrations": "B3LYP-D4 in PySCF, in a C-PCM continuum of water with SMD's radii (but at least 2 Å for metals), then converged the lowest candidates, followed each saddle downhill to both its ends by relaxations in short steps, and gave the vibrations, by differences of its forces. Its basis is def2-SVP on H to F, and def2-TZVP on heavier atoms without the main groups' f functions, with diffuse functions on N, chalcogens and halogens. Every structure, vibration and energy here is from DFT or beyond. ", "energies": "Final energies are single points by PySCF, in the def2-TZVPD basis with density fitting, in SMD's continuum of water at 25 °C, with SMD18's radii for Br and I and at least 2 Å for each metal. Elements past Kr have def2's scalar-relativistic core potentials, and there is no other relativity, no spin–orbit coupling and no counterpoise correction. The second continuum is C-PCM, with 1.2 times the van der Waals radii (1.32 Å for H, and at least 2.4 Å for metals) and no surface tensions. The values in a vacuum are on the same structures. There most ions with two or more negative charges don't bind their last electrons, which only the basis holds in. CCSD(T) is a composite estimate of its basis limit in a vacuum, with ωB97M-V's solvation energy added: Hartree–Fock in quadruple zeta, MP2's correlation extrapolated from triple and quadruple zeta (both by PySCF), and Psi4's DLPNO-CCSD(T) less its local MP2 in triple zeta, with its normal cut-offs, but for a tight one on pairs and looser ones on triples. The bases are jun-cc-pV(n+d)Z for H, B to F and Al to Cl, cc-pwCVnZ for the d block, and aug-cc-pwCVnZ less its highest diffuse shell for the heavier p block, with core potentials from Cu on. The d block's outer cores and the heavier p block's d shells are correlated, and other cores are frozen. On 14 small reactions of ours, the local approximation was 0.014 eV (0.6% of their mean size) from canonical CCSD(T) on average, and at most 0.04 eV (3%), and bound every complex a little too weakly.", "charges_and_bond_orders": "Charges, Wiberg's bond orders (both in intrinsic atomic orbitals) and frontier levels are ωB97M-V's in SMD. Atoms are numbered by their lines in that point's own structure, and angles are in degrees.", "free_energies": "A free energy adds to each method's energy the zero-point and thermal terms of a rigid rotor and harmonic oscillator, with Grimme's free-rotor entropy for soft modes, at 1 mol/L. Each state is the lowest arrangement that was found for it, with no symmetry number or entropy of conformers, so values are for one bond. Changes of conformer and of hydrogen bonds, the moves of protons away from an intermediate's centre or within the reactants' and products' complexes, and a metal's uptake of water are all taken to be fast.", "barriers_and_rates": "The barrier is the largest rise in free energy along the path, from the separate reactants, their complex, or any intermediate that is reached before that rise's top. B3LYP-D4, with estimated thermal terms, judges which minima off the path are so reached. But where such a minimum seemed deep enough to raise the barrier, and its way in lay within about 30 kJ/mol of that top, ωB97M-V at 25 °C settles it for all methods. Every method's barrier is along the path that is lowest by ωB97M-V, which needn't be its own lowest. Rates are Eyring's, with no tunnelling or recrossing. The continuum is that of pure water at 25 °C at every temperature, which is a rough stand-in for a hot or concentrated bath, and its own entropy is counted in the energy. Bringing molecules together costs a gas's entropy here, so a barrier from the separate reactants probably grows too fast with temperature, by roughly 15 kJ/mol in 100 K, and these rates give no reliable activation energy."}, "known_errors": "These calculations missed their check against measurements, in every method. On 31 measured rates of molecules in water, ωB97M-V's barriers are 13 kJ/mol (17%) off on average, which is over a hundredfold in rate. It orders 49 of 53 clearly different pairs of molecules' rates rightly, but its differences are about as far off as the measured ones are large. Against 19 etch rates of Si, Ge and their compounds, each taken as one site's barrier, it's 27 kJ/mol (30%) off, and orders only 16 of 21 clear pairs rightly, so it doesn't predict selectivities. Its 22 activation energies are 30 kJ/mol (51%) too low on average. No molecule tested an oxidation, fluoride's attack on Si, or any bond of Si or Ge but Si–O, and nothing tested HfO₂, ZrO₂, a low-k film or any III–V compound but AlN. For Si–Si and Si–H bonds, ωB97M-V's barriers are 4 kJ/mol (5%) off on average against five etch rates of silicon, in baths with no oxidant. In our oxidations by peroxides, ωB97M-V is on average 14 kJ/mol (about 12% of the barrier) above CCSD(T) at 100 highest saddles whose O–O is over 1.7 Å, by up to 49, but on average level with it at 292 shorter ones. So a barrier with a long O–O is probably too high, and its choice between two mechanisms with unlike O–O lengths is unreliable. The products' complex is the lowest oxidised form that was found, which may lie further steps beyond the last saddle. In our own tests, three new searches in place of the one, with an earlier and less thorough way of following them up, moved 102 barriers by 4 kJ/mol (6%) on average, 13 of them by over 10, and by at most 26. Converging and vibrating the structures again in a triple-zeta basis on every atom moved 21 smaller cases' barriers by 1.2 kJ/mol (1.4%) on average, and by at most 4. The forces leave out the grid's response. Adding it, on a finer grid, moved 34 structures' free energies by 0.3 kJ/mol on average (0.4% of a typical barrier), and by at most 3.", "separate_reactants": {"about": "The zero of every level is the cluster alone at 1 mol/L, and the etchant together with its waters at 1 mol/L, each in the continuum. That leaves out the coming together of Cl⁻, H₃O⁺ and H₂O₂ from a dilute bath, whose free energy is +42 kJ/mol by ωB97M-V at 1 mol/L, from three waters round each.", "cluster": {"centre": "Si3", "centre's_charge": 1.69, "centre's_neighbours": [{"atoms": "Si3–H11", "group": "H, which leaves", "length_ang": 1.463, "bond_order": 0.85, "charge": -0.19}, {"atoms": "Si3–O2", "group": "O(Si)", "length_ang": 1.627, "bond_order": 0.73, "charge": -1.02, "hydrogen_bonds_accepted": 0, "angle_from_the_leaving_atom": 109}, {"atoms": "Si3–O4", "group": "O(Si)", "length_ang": 1.628, "bond_order": 0.73, "charge": -1.02, "hydrogen_bonds_accepted": 0, "angle_from_the_leaving_atom": 109}, {"atoms": "Si3–O6", "group": "O(Si)", "length_ang": 1.628, "bond_order": 0.73, "charge": -1.02, "hydrogen_bonds_accepted": 0, "angle_from_the_leaving_atom": 109}], "highest_filled_eV": -10.949, "lowest_empty_eV": 0.882}, "etchant_with_its_waters": {"molecules": "H₂O₂ + Cl⁻ + H₃O⁺ + 2 H₂O", "highest_filled_eV": -9.955}}, "mechanism": "oxidation in several steps", "lowest_path_found": [{"point": "the reactants' complex", "molecules": "Si₄H₁₀O₃ + H₂O₂ + Cl⁻ + H₃O⁺ + 2 H₂O", "free_energy_at_25_C_kJ_per_mol": {"ωB97M-V": 38.2, "PBE0-D3(BJ)": 37.9, "r²SCAN-D4": 37.2, "LC-ωPBE-D3(BJ)": 39.1, "ωB97M-V in C-PCM": 36.0}, "energy_without_thermal_terms_by_ωB97M-V_kJ_per_mol": -25.2, "centre": "Si3", "centre's_charge": 1.68, "centre's_neighbours": [{"atoms": "Si3–H8", "group": "H, which leaves", "length_ang": 1.466, "bond_order": 0.84, "charge": -0.19}, {"atoms": "Si3–O2", "group": "O(Si)", "length_ang": 1.611, "bond_order": 0.77, "charge": -1.0, "hydrogen_bonds_accepted": 0, "angle_from_the_leaving_atom": 110}, {"atoms": "Si3–O4", "group": "O(Si)", "length_ang": 1.641, "bond_order": 0.71, "charge": -1.0, "hydrogen_bonds_accepted": 1, "angle_from_the_leaving_atom": 109}, {"atoms": "Si3–O6", "group": "O(Si)", "length_ang": 1.639, "bond_order": 0.71, "charge": -1.0, "hydrogen_bonds_accepted": 1, "angle_from_the_leaving_atom": 110}]}, {"point": "saddle 1", "what": "Between the two ends of its descents, Si3–O9 forms and H29 moves from O9 to O12.", "unstable_mode_per_cm": "537i", "that_mode_mostly_changes": ["O9–H29", "O12–H29"], "free_energy_at_25_C_kJ_per_mol": {"ωB97M-V": 86.1, "PBE0-D3(BJ)": 82.5, "r²SCAN-D4": 74.3, "LC-ωPBE-D3(BJ)": 84.0, "ωB97M-V in C-PCM": 88.4}, "energy_without_thermal_terms_by_ωB97M-V_kJ_per_mol": 26.5, "note": "By ωB97M-V, with the thermal terms, it lies under a neighbouring minimum, and so is no barrier from that side.", "centre": "Si3", "centre's_charge": 1.61, "centre's_neighbours": [{"atoms": "Si3–H8", "group": "H, which leaves", "length_ang": 1.474, "bond_order": 0.81, "charge": -0.21}, {"atoms": "Si3–O2", "group": "O(Si)", "length_ang": 1.687, "bond_order": 0.64, "charge": -0.98, "hydrogen_bonds_accepted": 1, "angle_from_the_leaving_atom": 117}, {"atoms": "Si3–O4", "group": "O(Si)", "length_ang": 1.7, "bond_order": 0.6, "charge": -1.02, "hydrogen_bonds_accepted": 0, "angle_from_the_leaving_atom": 97}, {"atoms": "Si3–O6", "group": "O(Si)", "length_ang": 1.659, "bond_order": 0.7, "charge": -1.0, "hydrogen_bonds_accepted": 0, "angle_from_the_leaving_atom": 126}, {"atoms": "Si3–O9", "group": "O(O)", "length_ang": 2.015, "bond_order": 0.35, "charge": -0.43, "hydrogen_bonds_accepted": 1, "angle_from_the_leaving_atom": 77}], "other_changing_bonds": [{"atoms": "O9–H29", "length_ang": 1.212, "bond_order": 0.42}, {"atoms": "O12–H29", "length_ang": 1.21, "bond_order": 0.42}]}, {"point": "intermediate 1", "what": "an adduct", "molecules": "Si₄H₁₁O₅⁻ + Cl⁻ + 2 H₃O⁺ + H₂O", "free_energy_at_25_C_kJ_per_mol": {"ωB97M-V": 91.1, "PBE0-D3(BJ)": 88.1, "r²SCAN-D4": 79.4, "LC-ωPBE-D3(BJ)": 91.2, "ωB97M-V in C-PCM": 91.0}, "energy_without_thermal_terms_by_ωB97M-V_kJ_per_mol": 24.6, "centre": "Si3", "centre's_charge": 1.61, "centre's_neighbours": [{"atoms": "Si3–H8", "group": "H, which leaves", "length_ang": 1.484, "bond_order": 0.8, "charge": -0.22}, {"atoms": "Si3–O2", "group": "O(Si)", "length_ang": 1.675, "bond_order": 0.67, "charge": -1.01, "hydrogen_bonds_accepted": 0, "angle_from_the_leaving_atom": 129}, {"atoms": "Si3–O4", "group": "O(Si)", "length_ang": 1.701, "bond_order": 0.62, "charge": -0.98, "hydrogen_bonds_accepted": 1, "angle_from_the_leaving_atom": 118}, {"atoms": "Si3–O6", "group": "O(Si)", "length_ang": 1.725, "bond_order": 0.57, "charge": -1.02, "hydrogen_bonds_accepted": 0, "angle_from_the_leaving_atom": 94}, {"atoms": "Si3–O9", "group": "O(O)", "length_ang": 1.868, "bond_order": 0.46, "charge": -0.49, "hydrogen_bonds_accepted": 1, "angle_from_the_leaving_atom": 79}]}, {"point": "saddle 2", "what": "Between the two ends of its descents, H8–O9 forms, Si3–H8 breaks and O9–O10 breaks.", "unstable_mode_per_cm": "475i", "that_mode_mostly_changes": ["H8–O9", "O9–O10"], "free_energy_at_25_C_kJ_per_mol": {"ωB97M-V": 126.8, "PBE0-D3(BJ)": 111.7, "r²SCAN-D4": 85.1, "LC-ωPBE-D3(BJ)": 137.3, "ωB97M-V in C-PCM": 128.6}, "energy_without_thermal_terms_by_ωB97M-V_kJ_per_mol": 65.5, "centre": "Si3", "centre's_charge": 1.67, "centre's_neighbours": [{"atoms": "Si3–H8", "group": "H, which leaves", "length_ang": 1.553, "bond_order": 0.61, "charge": -0.21}, {"atoms": "Si3–O2", "group": "O(Si)", "length_ang": 1.712, "bond_order": 0.58, "charge": -1.0, "hydrogen_bonds_accepted": 1, "angle_from_the_leaving_atom": 160}, {"atoms": "Si3–O4", "group": "O(Si)", "length_ang": 1.662, "bond_order": 0.67, "charge": -1.02, "hydrogen_bonds_accepted": 0, "angle_from_the_leaving_atom": 96}, {"atoms": "Si3–O6", "group": "O(Si)", "length_ang": 1.69, "bond_order": 0.61, "charge": -0.99, "hydrogen_bonds_accepted": 1, "angle_from_the_leaving_atom": 95}, {"atoms": "Si3–O9", "group": "O(O)", "length_ang": 1.731, "bond_order": 0.63, "charge": -0.5, "hydrogen_bonds_accepted": 0, "angle_from_the_leaving_atom": 69}], "other_changing_bonds": [{"atoms": "H8–O9", "length_ang": 1.858, "bond_order": 0.14}, {"atoms": "O9–O10", "length_ang": 1.6, "bond_order": 0.79}]}, {"point": "the products' complex", "molecules": "Si₄H₁₀O₄ + H₃O⁺ + Cl⁻ + 3 H₂O", "free_energy_at_25_C_kJ_per_mol": {"ωB97M-V": -434.3, "PBE0-D3(BJ)": -432.7, "r²SCAN-D4": -436.5, "LC-ωPBE-D3(BJ)": -436.3, "ωB97M-V in C-PCM": -433.9}, "energy_without_thermal_terms_by_ωB97M-V_kJ_per_mol": -503.5, "centre": "Si3", "centre's_charge": 1.94, "centre's_neighbours": [{"atoms": "Si3–H8", "group": "H(O), which leaves", "length_ang": 2.88, "bond_order": 0, "charge": 0.39}, {"atoms": "Si3–O2", "group": "O(Si)", "length_ang": 1.612, "bond_order": 0.75, "charge": -1.01, "hydrogen_bonds_accepted": 0}, {"atoms": "Si3–O4", "group": "O(Si)", "length_ang": 1.612, "bond_order": 0.75, "charge": -1.01, "hydrogen_bonds_accepted": 0}, {"atoms": "Si3–O6", "group": "O(Si)", "length_ang": 1.639, "bond_order": 0.69, "charge": -1.01, "hydrogen_bonds_accepted": 1}, {"atoms": "Si3–O9", "group": "OH", "length_ang": 1.635, "bond_order": 0.74, "charge": -0.89, "hydrogen_bonds_accepted": 0}]}], "barrier": {"at_25_C_kJ_per_mol": {"ωB97M-V": 126.8, "PBE0-D3(BJ)": 111.7, "r²SCAN-D4": 85.1, "LC-ωPBE-D3(BJ)": 137.3, "ωB97M-V in C-PCM": 128.6}, "range_over_the_methods_kJ_per_mol": 52.2, "that_range_as_percent_of_ωB97M-V's_barrier": 41, "by_ωB97M-V_it_runs": "from the separate reactants to saddle 2", "its_parts_by_ωB97M-V_kJ_per_mol": {"energy_in_a_vacuum": 73.1, "the_continuum": -7.6, "zero_point_energy": 0.4, "thermal_enthalpy": -3.0, "minus_T_times_entropy": 63.8}, "the_same_rise_by_the_structures'_B3LYP-D4_kJ_per_mol": 114.1}, "rates": [{"celsius": 25, "barrier_by_ωB97M-V_kJ_per_mol": 126.8, "log10_of_the_rate_per_second_with_1_mol_per_L_of_etchant_with_its_parts_together": {"ωB97M-V": -9.4, "PBE0-D3(BJ)": -6.8, "r²SCAN-D4": -2.1, "LC-ωPBE-D3(BJ)": -11.3, "ωB97M-V in C-PCM": -9.7}}, {"celsius": 80, "barrier_by_ωB97M-V_kJ_per_mol": 138.4, "log10_of_the_rate_per_second_with_1_mol_per_L_of_etchant_with_its_parts_together": {"ωB97M-V": -7.6, "PBE0-D3(BJ)": -5.4, "r²SCAN-D4": -1.4, "LC-ωPBE-D3(BJ)": -9.2, "ωB97M-V in C-PCM": -7.9}}], "another_path": {"mechanism": "oxidation in one step", "points": ["the reactants' complex", {"point": "saddle 3", "what": "Between the two ends of its descents, Si3–O9 forms, H8–O9 forms, Si3–H8 breaks, O9–O10 breaks, H25 moves from O14 to O10 and H29 moves from O9 to O12.", "unstable_mode_per_cm": "678i", "that_mode_mostly_changes": ["H8–O9", "O9–O10"], "free_energy_at_25_C_kJ_per_mol": {"ωB97M-V": 141.4, "PBE0-D3(BJ)": 114.7, "r²SCAN-D4": 75.2, "LC-ωPBE-D3(BJ)": 156.2, "ωB97M-V in C-PCM": 146.2}, "energy_without_thermal_terms_by_ωB97M-V_kJ_per_mol": 86.2, "centre": "Si3", "centre's_charge": 1.72, "centre's_neighbours": [{"atoms": "Si3–H8", "group": "H, which leaves", "length_ang": 1.608, "bond_order": 0.48, "charge": -0.16}, {"atoms": "Si3–O2", "group": "O(Si)", "length_ang": 1.673, "bond_order": 0.64, "charge": -1.01, "hydrogen_bonds_accepted": 0, "angle_from_the_leaving_atom": 156}, {"atoms": "Si3–O4", "group": "O(Si)", "length_ang": 1.655, "bond_order": 0.68, "charge": -1.01, "hydrogen_bonds_accepted": 0, "angle_from_the_leaving_atom": 92}, {"atoms": "Si3–O6", "group": "O(Si)", "length_ang": 1.669, "bond_order": 0.65, "charge": -1.0, "hydrogen_bonds_accepted": 1, "angle_from_the_leaving_atom": 96}, {"atoms": "Si3–O9", "group": "O(O)", "length_ang": 1.711, "bond_order": 0.63, "charge": -0.53, "hydrogen_bonds_accepted": 1, "angle_from_the_leaving_atom": 62}], "other_changing_bonds": [{"atoms": "H8–O9", "length_ang": 1.708, "bond_order": 0.23}, {"atoms": "O9–O10", "length_ang": 1.712, "bond_order": 0.68}, {"atoms": "O9–H29", "length_ang": 1.526, "bond_order": 0.17}, {"atoms": "O10–H25", "length_ang": 1.415, "bond_order": 0.26}, {"atoms": "O12–H29", "length_ang": 1.031, "bond_order": 0.64}, {"atoms": "O14–H25", "length_ang": 1.073, "bond_order": 0.58}], "other_imaginary_modes_counted_as_real_per_cm": ["17i"]}, "the products' complex"], "barrier_at_25_C_kJ_per_mol": {"ωB97M-V": 141.4, "PBE0-D3(BJ)": 114.7, "r²SCAN-D4": 75.2, "LC-ωPBE-D3(BJ)": 156.2, "ωB97M-V in C-PCM": 146.2}}, "net_reaction": {"about": "That bond's reaction with the neutral reagent, between separate molecules in the continuum with no explicit water, each at 1 mol/L but for water, which is pure. The path's own products may differ from these, as by taking up water. Against eight measured equilibria, ωB97M-V's net reactions are 28 kJ/mol (109%) too favourable for the four in which HF replaces a borate's OH, and 6 (47%) off on average for the rest.", "smiles": "OO + [SiH3]O[SiH](O[SiH3])O[SiH3] >> O + O[Si](O[SiH3])(O[SiH3])O[SiH3]", "free_energy_at_25_C_kJ_per_mol": {"ωB97M-V": -442.8, "PBE0-D3(BJ)": -436.6, "r²SCAN-D4": -441.3, "LC-ωPBE-D3(BJ)": -443.6, "CCSD(T)": -454.7, "ωB97M-V in C-PCM": -440.8}, "energy_without_thermal_terms_by_ωB97M-V_kJ_per_mol": -461.3}, "other_saddles_or_held_points": {"about": "These are the structures' own B3LYP-D4 energies, with no thermal terms, above the reactants' complex. None is on the paths above.", "list": [{"between": ["the reactants' complex", "an adduct"], "is_a_saddle": true, "energy_kJ_per_mol": 47.9, "changing_bonds_ang": ["Si–O 2.27"]}, {"between": ["the reactants' complex", "an adduct"], "is_a_saddle": true, "energy_kJ_per_mol": 71.9, "changing_bonds_ang": ["Si–O 2.42", "O–H 1.24", "Cl–H 1.53"]}]}, "starts_in_the_search": 8131, "series": ["Si–H, with SiH₃ or OSiH₃ on the centre, in which what changes is the number of OSiH₃ groups on the centre", "Si(OSiH₃)₃–H with each etchant"], "structures_ang": {"the separate cluster": ["Si 1.276 -0.475 -2.249", "O 0.045 0.480 -1.705", "Si -1.075 0.769 -0.561", "O -0.399 1.595 0.669", "Si 0.950 1.862 1.581", "O -1.669 -0.642 -0.009", "Si -1.509 -1.902 1.044", "H 1.302 -1.741 -1.478", "H 2.558 0.246 -2.074", "H 1.051 -0.760 -3.684", "H -2.163 1.560 -1.137", "H 2.108 1.162 0.973", "H 0.714 1.347 2.949", "H 1.207 3.319 1.628", "H -1.102 -3.111 0.291", "H -2.815 -2.134 1.702", "H -0.480 -1.574 2.061"], "the reactants' complex": ["Si -2.752 -2.420 1.144", "O -1.914 -1.129 1.739", "Si -0.735 -0.034 1.828", "O 0.694 -0.684 1.349", "Si 2.268 -0.815 1.893", "O -1.067 1.216 0.821", "Si -2.428 1.891 0.125", "H -0.606 0.454 3.204", "O -0.928 -1.549 -1.430", "O 0.396 -2.002 -1.096", "Cl -0.808 0.946 -3.203", "O 2.738 -0.728 -1.876", "O 1.833 1.642 -2.086", "O 1.340 2.590 0.234", "H -3.622 -1.982 0.031", "H -1.813 -3.471 0.695", "H -3.589 -2.941 2.250", "H 2.271 -0.714 3.370", "H 2.765 -2.135 1.454", "H 3.080 0.269 1.302", "H -3.126 0.887 -0.701", "H -1.976 3.045 -0.675", "H -3.327 2.347 1.214", "H -0.775 -0.733 -1.984", "H 0.521 -1.624 -0.195", "H 3.134 -1.041 -2.705", "H 1.905 -1.242 -1.767", "H 1.196 3.549 0.217", "H 0.917 1.464 -2.496", "H 1.664 2.037 -1.148", "H 0.475 2.199 0.480", "H 2.266 0.709 -1.985"], "saddle 1": ["Si -0.607 -2.262 -0.385", "O -0.159 -0.653 -0.521", "Si -0.444 0.567 0.609", "O -1.595 -0.294 1.515", "Si -1.959 -0.794 3.030", "O -1.461 1.744 0.031", "Si -3.102 1.957 0.122", "H 0.548 0.743 1.685", "O 0.978 1.690 -0.274", "O 0.635 2.352 -1.516", "Cl 3.437 -0.545 -3.360", "O 3.151 0.658 -0.537", "O 3.055 -1.415 1.128", "O 0.635 0.139 -2.872", "H -2.071 -2.425 -0.508", "H 0.066 -2.938 -1.518", "H -0.126 -2.823 0.896", "H -3.138 -0.052 3.541", "H -0.811 -0.568 3.947", "H -2.277 -2.243 3.002", "H -3.528 2.157 1.526", "H -3.408 3.172 -0.667", "H -3.816 0.795 -0.458", "H -0.298 2.596 -1.321", "H 0.655 1.112 -2.600", "H 2.875 -2.244 0.657", "H 3.134 -0.133 0.080", "H 3.286 0.288 -1.452", "H 2.062 1.179 -0.456", "H 2.319 -1.323 1.755", "H 1.607 -0.138 -3.077", "H 0.359 -0.301 -2.001"], "intermediate 1": ["Si 0.361 0.044 -3.603", "O 0.680 -0.074 -1.986", "Si -0.223 -0.646 -0.696", "O -1.228 0.571 -0.062", "Si -2.859 0.778 -0.380", "O -1.468 -1.311 -1.689", "Si -2.231 -2.718 -2.006", "H -0.043 -1.884 0.101", "O 1.217 -0.152 0.386", "O 1.920 1.078 0.049", "Cl 0.163 2.231 3.981", "O 3.814 -0.542 3.477", "O 0.035 2.515 1.045", "O 1.317 -0.320 2.894", "H 1.519 0.747 -4.206", "H 0.229 -1.293 -4.225", "H -0.868 0.834 -3.854", "H -3.253 1.935 0.459", "H -3.638 -0.411 0.030", "H -3.106 1.102 -1.801", "H -2.092 -3.670 -0.872", "H -3.673 -2.449 -2.233", "H -1.670 -3.356 -3.226", "H 1.254 -0.240 1.853", "H 1.879 1.040 -0.934", "H 4.330 0.217 3.158", "H 3.985 -0.578 4.432", "H 0.944 0.526 3.298", "H 0.927 2.178 0.698", "H -0.585 1.781 0.696", "H 2.307 -0.384 3.148", "H 0.056 2.452 2.066"], "saddle 2": ["Si -0.698 -0.540 2.622", "O 0.097 -0.659 1.180", "Si 1.083 0.434 0.306", "O 1.843 1.090 1.630", "Si 3.133 2.075 1.916", "O -0.183 1.430 -0.206", "Si -0.222 3.056 -0.563", "H 2.109 0.952 -0.739", "O 1.661 -0.851 -0.700", "O 1.090 -2.314 -0.393", "Cl -1.300 -0.335 -3.897", "O -2.572 -2.265 -0.414", "O -0.530 -2.797 -2.243", "O -2.288 0.135 -1.148", "H -1.759 -1.576 2.620", "H -1.309 0.803 2.768", "H 0.225 -0.788 3.756", "H 4.400 1.384 1.574", "H 3.026 3.317 1.110", "H 3.124 2.415 3.357", "H -0.102 3.839 0.689", "H -1.524 3.317 -1.213", "H 0.892 3.407 -1.474", "H -1.989 0.012 -2.119", "H 0.504 -2.041 0.380", "H -2.312 -2.473 0.498", "H -1.894 -2.687 -0.989", "H -2.403 -0.826 -0.754", "H -0.313 -3.566 -2.795", "H 0.449 -2.506 -1.207", "H -1.523 0.598 -0.688", "H -0.715 -2.038 -2.863"], "the products' complex": ["Si 1.033 2.821 3.011", "O 0.213 2.290 1.682", "Si -0.485 1.124 0.815", "O -2.092 1.198 0.925", "Si -3.577 0.954 0.244", "O -0.055 1.330 -0.753", "Si 1.008 2.254 -1.638", "H 1.709 -0.740 0.742", "O 0.068 -0.317 1.353", "O 1.527 -2.289 -1.725", "Cl -1.834 -2.547 0.492", "O -0.738 -1.141 -2.132", "O 0.551 -4.321 -0.487", "O 2.525 -1.024 0.267", "H 1.648 1.669 3.711", "H 0.087 3.515 3.914", "H 2.082 3.762 2.558", "H -3.426 0.400 -1.120", "H -4.349 0.025 1.098", "H -4.271 2.262 0.178", "H 0.581 3.672 -1.608", "H 2.370 2.125 -1.068", "H 0.976 1.732 -3.020", "H -0.499 -1.110 1.146", "H 1.205 -3.158 -1.284", "H -1.234 -1.592 -1.409", "H 0.658 -1.789 -1.957", "H -0.625 -0.226 -1.809", "H -0.266 -3.883 -0.142", "H 0.237 -5.040 -1.058", "H 1.978 -1.751 -0.971", "H 2.995 -0.205 0.046"], "saddle 3": ["Si 0.040 3.256 0.797", "O 0.510 1.727 0.414", "Si 0.052 0.197 0.913", "O -0.402 0.590 2.456", "Si -0.920 -0.061 3.874", "O -1.277 -0.054 -0.066", "Si -2.345 -1.323 -0.133", "H 0.280 -1.347 1.299", "O 1.479 -0.570 0.364", "O 2.562 0.315 -0.624", "Cl 1.177 -2.699 -3.600", "O 1.626 -2.876 -0.732", "O -0.876 1.154 -2.546", "O 1.496 0.212 -2.869", "H -1.440 3.353 0.854", "H 0.604 3.672 2.105", "H 0.551 4.158 -0.261", "H -0.194 0.597 4.986", "H -0.661 -1.522 3.906", "H -2.375 0.182 4.023", "H -3.452 -0.910 -1.024", "H -1.678 -2.529 -0.678", "H -2.860 -1.616 1.226", "H 2.277 1.199 -0.311", "H 1.968 0.232 -1.905", "H -1.103 0.859 -1.636", "H 0.922 -3.423 -0.335", "H 1.442 -2.821 -1.752", "H 1.557 -1.937 -0.312", "H -0.899 2.123 -2.520", "H 1.386 -0.747 -3.149", "H 0.555 0.610 -2.763"]}, "run_times": ["search by a learned potential (OrbMol-v2) plus a model of solvation (32 atoms): 1,187 s on 32 vCPUs (Intel Xeon).", "convergence of saddles, with the descents to their ends, by B3LYP-D4 in C-PCM water, in PySCF, 12 runs (32 atoms): 88 to 1,897 s each on 16 vCPUs (AMD EPYC, Intel Xeon).", "relaxation of the lowest candidates by B3LYP-D4 in C-PCM water, in PySCF, 4 runs (32 atoms): 98 to 957 s each on 16 vCPUs (AMD EPYC, Intel Xeon).", "vibrations by B3LYP-D4 in C-PCM water, in PySCF, 6 runs (32 atoms): 759 to 1,127 s each on 32 vCPUs (AMD EPYC, Intel Xeon).", "def2-TZVPD single points in PySCF, in four functionals in SMD water, and in ωB97M-V also in C-PCM and a vacuum, 7 runs (32 atoms): 797 to 1,353 s each on 8 vCPUs (AMD EPYC, Intel Xeon).", "search by a learned potential (OrbMol-v2) plus a model of solvation, 3 runs (15 to 18 atoms): 213 to 351 s each on 16 vCPUs (AMD EPYC).", "relaxation of the lowest candidates by B3LYP-D4 in C-PCM water, in PySCF, 2 runs (17 to 18 atoms): 175 to 395 s each on 8 vCPUs (AMD EPYC).", "vibrations by B3LYP-D4 in C-PCM water, in PySCF, 2 runs (17 to 18 atoms): 191 to 315 s each on 16 vCPUs (AMD EPYC).", "relaxation of the lowest candidates by B3LYP-D4 in C-PCM water, in PySCF, 3 runs (3 to 15 atoms): 17 to 183 s each on 4 vCPUs (AMD EPYC).", "vibrations by B3LYP-D4 in C-PCM water, in PySCF, 3 runs (3 to 15 atoms): 7 to 344 s each on 4 vCPUs (AMD EPYC).", "search by a learned potential (OrbMol-v2) plus a model of solvation, 2 runs (3 to 4 atoms): 10 to 60 s each on 4 vCPUs (AMD EPYC).", "def2-TZVPD single points in PySCF, in four functionals in SMD water, and in ωB97M-V also in C-PCM and a vacuum, 5 runs (3 to 18 atoms): 18 to 286 s each on 4 vCPUs (AMD EPYC)."]}